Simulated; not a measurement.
{"formula": "BAs", "crystal": "BAs", "space_group": "F-43m", "property": "how much a point defect lowers the lattice thermal conductivity", "of": {"defect": "P on B's site", "site": "4a (0, 0, 0)", "charge": 2, "unpaired_electrons": 0, "guest's_distance_from_that_site_in_r²SCAN_Å": 0.01, "masses_amu": {"P": 31.0, "B": 10.8}, "1e20_per_cm3_as_percent_of_the_atoms": 0.14}, "series": ["Defects on B's site in BAs, at a charge of +2, as scatterers of heat", "P on B's site in BAs, at each charge, as a scatterer of heat", "P on B's site in different crystals, at a charge of +2, as a scatterer of heat"], "method": {"programs": "VASP 6.6.1 for the forces, phono3py 4.13 for three-phonon scattering and the Boltzmann equation, FourPhonon 1.3 for four-phonon scattering, and our own scripts for the sum over the three lowest branches, isotope scattering (by Tamura's formula), relaxations, force constants and T-matrix", "steps": ["The defect's spin and starting structure were taken from a separate search of ours in VASP, among several structures. By that search's energies in r²SCAN, set against HSE06's band edges, this is its stable charge for Fermi levels from 0 to 0.9 eV above the valence-band top, in a gap of 1.83 eV.", "It was relaxed in r²SCAN in supercells of 64 and 216 sites, and from r²SCAN's structure in HSE06 and in PBEsol in 64, each at that method's own lattice constants, in a uniform background charge. Since one k-point can distort a defect in the small supercell, r²SCAN relaxed it there with 4 symmetric ones, and the force that one alone then leaves was taken out of the other two methods' relaxations. Its distances and stretching constants are given for the large supercell in r²SCAN, and for the small one in the other two.", "In each of those, force constants were calculated for the guest and its first neighbours, and for any far-moved or spin-bearing atoms and their neighbours, by moves of ±0.02 Å, with symmetry used for equivalent atoms. In r²SCAN's small supercell that was done for the nearest 17 atoms, out to about the second neighbours, and every method takes the outer ones' part from there. HSE06 and PBEsol take the change from the small supercell to the large one from r²SCAN. Further out, to about 9 Å, the change in the force constants comes from the defect's strain and the pure crystal's third-order constants.", "Each phonon's rate of scattering is the T-matrix's, which holds to all orders for one defect in an endless crystal (after Mingo and others, 2010). It's averaged over the defect's orientations, multiplied by the concentration, and added to the phonon's other rates. A rate that is given for a frequency is a weighted mean over the phonons within about 12% of it, each scaled to it as the fourth power (or within about 20% and as the square, for the pure crystal's). So near a sharp resonance it can be far from the rate at that very frequency. Mass and bonds interfere, so their separate parts don't add up to the whole. A resonance here is a frequency at which one scattering channel's phase shift rises through an odd multiple of π/2, where that channel scatters as strongly as it can. It may be sharp or very broad, and is counted only if the shift goes on by at least 0.1π before it falls back. The shifts are found with the crystal's spectrum smoothed over about 0.2% of its highest frequency, so a resonance that needs a sharper feature of that spectrum, such as a flat band's edge, isn't counted. In 200 tests on coarser grids of frequencies and wavevectors, 96% gave the same result within 3%. In the others the lowest resonance moved by up to 60%, or was found on only one grid.", "The pure crystal was relaxed in each method, at 0 K and with no thermal expansion. HSE06's was relaxed in r²SCAN with the hybrid's change in the forces and stress added, as found in a supercell of 64 atoms.", "Its harmonic force constants come from moving each atom by ±0.02 Å, in r²SCAN in a supercell of 216 atoms. HSE06's and PBEsol's are those, plus the method's own difference from r²SCAN in 64 atoms. Each supercell has one k-point, away from Γ, and a cutoff of 420 eV. The dipoles' long-range part has VASP's Born charges in PBEsol, and the electronic permittivity in r²SCAN from our DFT code.", "Its third- and fourth-order constants were fitted to the forces in small, randomly shaken supercells, in r²SCAN and in PBEsol. HSE06 has no fit of its own. It takes r²SCAN's, with the third order multiplied by 1.04, the ratio of the two methods' cubic forces in one shaken supercell.", "The conductivity is the lattice's alone, with three-phonon, four-phonon and natural isotope scattering, and is a mean over directions unless one is named. Relaxation times were summed over a mesh of 29,791 wavevectors, except in the three lowest branches, which our own script summed over 6,000 distinct ones that crowd towards Γ. There the three- and four-phonon rates are interpolated, with the three-phonon ones near Γ calculated on meshes two and four times as fine. For longer waves than were calculated, both are taken to fall as the square of the frequency. What the full solution of the Boltzmann equation adds to the relaxation times' result was taken from a mesh of 9,261 wavevectors, and the tunnelling between branches was added."], "known_error": "This method missed our pass mark against measurements at 300 K. For 11 impurities that give few free carriers, r²SCAN's added thermal resistivity is typically off by a factor of 1.6, either way, where the mark was 1.5. The worst three are off by 2.5 to 3, and the conductivity itself typically by 22%. Of 21 pairs of their samples that differ clearly, 15 are in the right order. A twelfth impurity gave no result. It's much worse for dopants that give free carriers. For five in Si, 3C-SiC and GaN, the measured added resistivity is typically four times r²SCAN's, and can be far more, probably because the carriers' own scattering is left out. So these values aren't those of a crystal with that many free carriers. The change in the force constants is cut off beyond the nearest atoms, in every method alike. Against r²SCAN's own forces for a frozen sound wave, on ten dopants, that put the bonds' part of the scattering off by about 10% in the middle of the acoustic band, and by a typical factor of 1.5 (2.7 at worst) at the lowest frequencies tested, either way. Against published calculations of 12 defects, r²SCAN's added resistivity is within 40% for nine. For three shallow dopants it's about two to four times smaller than theirs, which we haven't explained."}, "results": {"r²SCAN": {"mean_conductivity_at_300_K_without_free_carriers_W_per_m_K": {"pure": 1450, "1e17 per cm³": 1430, "1e18 per cm³": 1310, "1e19 per cm³": 813, "1e20 per cm³": 280, "1e21 per cm³": 94.2}, "defects_per_cm3_that_lower_it_by": {"a tenth": 1.1e+18, "half": 1.4e+19}, "with_1e20_defects_per_cm3": {"fall_at_300_K_percent": 81, "added_thermal_resistivity_at_300_K_m_K_per_kW": 2.9, "conductivity_at_300_K_with_part_of_the_scattering_W_per_m_K": {"the change of mass alone": 740, "the change of the bonds alone": 308}, "other_conductivities_W_per_m_K": {"at 200 K": {"pure": 2620, "with_defects": 369}, "at 400 K": {"pure": 882, "with_defects": 231}, "at 600 K": {"pure": 435, "with_defects": 170}, "with boundaries that limit free paths to 20 nm, at 300 K": {"pure": 24.7, "with_defects": 21.2}, "with boundaries that limit free paths to 100 nm, at 300 K": {"pure": 111, "with_defects": 68.8}, "with boundaries that limit free paths to 1000 nm, at 300 K": {"pure": 617, "with_defects": 179}}, "below_which_half_of_the_heat_is_carried_by_relaxation_times_at_300_K": {"frequency_THz": {"pure": 5.7}, "free_path_nm": {"pure": 870}}, "mean_scattering_rates_of_phonons_at_300_K_per_ns": {"1.5 THz": {"by_the_defects": 0.062, "by_their_mass_alone": 0.017, "by_their_bonds_alone": 0.045, "in_the_pure_crystal": 3.8}, "2 THz": {"by_the_defects": 0.23, "by_their_mass_alone": 0.057, "by_their_bonds_alone": 0.17, "in_the_pure_crystal": 7.9}, "3 THz": {"by_the_defects": 2.0, "by_their_mass_alone": 0.37, "by_their_bonds_alone": 1.4, "in_the_pure_crystal": 8.1}, "4 THz": {"by_the_defects": 25, "by_their_mass_alone": 2.0, "by_their_bonds_alone": 13, "in_the_pure_crystal": 4.7}, "6 THz": {"by_the_defects": 39, "by_their_mass_alone": 4.2, "by_their_bonds_alone": 35, "in_the_pure_crystal": 3.8}, "8 THz": {"by_the_defects": 15, "by_their_mass_alone": 1.1, "by_their_bonds_alone": 14, "in_the_pure_crystal": 9.2}}}, "lowest_resonance": "none up to 8.8 THz, below which over 90% of the pure crystal's heat is carried", "the_guest's_neighbours": [{"to": "4 As", "distance_Å": 2.29, "stretching_constant_eV_per_Å2": 8.7}], "B's_neighbours_in_the_pure_crystal": [{"to": "4 As", "distance_Å": 2.07, "stretching_constant_eV_per_Å2": 8.2}], "principal_stiffnesses_against_moving_that_atom_alone_eV_per_Å2": {"P": [17.6, 17.6, 17.6], "B in the pure crystal": [16.8, 16.8, 16.8]}}, "HSE06": {"mean_conductivity_at_300_K_without_free_carriers_W_per_m_K": {"pure": 1620, "1e17 per cm³": 1600, "1e18 per cm³": 1460, "1e19 per cm³": 881, "1e20 per cm³": 299, "1e21 per cm³": 101}, "defects_per_cm3_that_lower_it_by": {"a tenth": 1e+18, "half": 1.3e+19}, "with_1e20_defects_per_cm3": {"fall_at_300_K_percent": 82, "added_thermal_resistivity_at_300_K_m_K_per_kW": 2.7, "conductivity_at_300_K_with_part_of_the_scattering_W_per_m_K": {"the change of mass alone": 796, "the change of the bonds alone": 332}, "other_conductivities_W_per_m_K": {"at 200 K": {"pure": 2810, "with_defects": 394}, "at 400 K": {"pure": 1010, "with_defects": 248}, "at 600 K": {"pure": 505, "with_defects": 186}, "with boundaries that limit free paths to 20 nm, at 300 K": {"pure": 25.3, "with_defects": 21.7}, "with boundaries that limit free paths to 100 nm, at 300 K": {"pure": 114, "with_defects": 71.1}, "with boundaries that limit free paths to 1000 nm, at 300 K": {"pure": 657, "with_defects": 189}}, "below_which_half_of_the_heat_is_carried_by_relaxation_times_at_300_K": {"frequency_THz": {"pure": 5.8}, "free_path_nm": {"pure": 960}}, "mean_scattering_rates_of_phonons_at_300_K_per_ns": {"1.5 THz": {"by_the_defects": 0.059, "by_their_mass_alone": 0.016, "by_their_bonds_alone": 0.042, "in_the_pure_crystal": 3.2}, "2 THz": {"by_the_defects": 0.22, "by_their_mass_alone": 0.054, "by_their_bonds_alone": 0.16, "in_the_pure_crystal": 6.8}, "3 THz": {"by_the_defects": 1.9, "by_their_mass_alone": 0.35, "by_their_bonds_alone": 1.3, "in_the_pure_crystal": 7.6}, "4 THz": {"by_the_defects": 24, "by_their_mass_alone": 1.9, "by_their_bonds_alone": 12, "in_the_pure_crystal": 4.7}, "6 THz": {"by_the_defects": 40, "by_their_mass_alone": 4.4, "by_their_bonds_alone": 37, "in_the_pure_crystal": 3.5}, "8 THz": {"by_the_defects": 14, "by_their_mass_alone": 1.2, "by_their_bonds_alone": 13, "in_the_pure_crystal": 8.4}}}, "lowest_resonance": "none up to 8.9 THz, below which over 90% of the pure crystal's heat is carried", "the_guest's_neighbours": [{"to": "4 As", "distance_Å": 2.28, "stretching_constant_eV_per_Å2": 10.0}], "B's_neighbours_in_the_pure_crystal": [{"to": "4 As", "distance_Å": 2.06, "stretching_constant_eV_per_Å2": 8.9}], "principal_stiffnesses_against_moving_that_atom_alone_eV_per_Å2": {"P": [18.8, 18.8, 18.8], "B in the pure crystal": [17.8, 17.8, 17.8]}}, "PBEsol": {"mean_conductivity_at_300_K_without_free_carriers_W_per_m_K": {"pure": 1250, "1e17 per cm³": 1240, "1e18 per cm³": 1150, "1e19 per cm³": 732, "1e20 per cm³": 263, "1e21 per cm³": 91.8}, "defects_per_cm3_that_lower_it_by": {"a tenth": 1.3e+18, "half": 1.5e+19}, "with_1e20_defects_per_cm3": {"fall_at_300_K_percent": 79, "added_thermal_resistivity_at_300_K_m_K_per_kW": 3.0, "conductivity_at_300_K_with_part_of_the_scattering_W_per_m_K": {"the change of mass alone": 688, "the change of the bonds alone": 288}, "other_conductivities_W_per_m_K": {"at 200 K": {"pure": 2250, "with_defects": 353}, "at 400 K": {"pure": 770, "with_defects": 215}, "at 600 K": {"pure": 382, "with_defects": 157}, "with boundaries that limit free paths to 20 nm, at 300 K": {"pure": 24.3, "with_defects": 20.6}, "with boundaries that limit free paths to 100 nm, at 300 K": {"pure": 108, "with_defects": 65.3}, "with boundaries that limit free paths to 1000 nm, at 300 K": {"pure": 569, "with_defects": 166}}, "below_which_half_of_the_heat_is_carried_by_relaxation_times_at_300_K": {"frequency_THz": {"pure": 5.4}, "free_path_nm": {"pure": 840}}, "mean_scattering_rates_of_phonons_at_300_K_per_ns": {"1.5 THz": {"by_the_defects": 0.077, "by_their_mass_alone": 0.019, "by_their_bonds_alone": 0.056, "in_the_pure_crystal": 3.5}, "2 THz": {"by_the_defects": 0.3, "by_their_mass_alone": 0.064, "by_their_bonds_alone": 0.22, "in_the_pure_crystal": 7.3}, "3 THz": {"by_the_defects": 3.2, "by_their_mass_alone": 0.44, "by_their_bonds_alone": 2.0, "in_the_pure_crystal": 6.9}, "4 THz": {"by_the_defects": 47, "by_their_mass_alone": 2.7, "by_their_bonds_alone": 26, "in_the_pure_crystal": 4.9}, "6 THz": {"by_the_defects": 31, "by_their_mass_alone": 3.4, "by_their_bonds_alone": 28, "in_the_pure_crystal": 4.0}, "8 THz": {"by_the_defects": 16, "by_their_mass_alone": 0.86, "by_their_bonds_alone": 15, "in_the_pure_crystal": 11}}}, "lowest_resonance": "none up to 8.4 THz, below which over 90% of the pure crystal's heat is carried", "the_guest's_neighbours": [{"to": "4 As", "distance_Å": 2.29, "stretching_constant_eV_per_Å2": 9.1}], "B's_neighbours_in_the_pure_crystal": [{"to": "4 As", "distance_Å": 2.07, "stretching_constant_eV_per_Å2": 8.4}], "principal_stiffnesses_against_moving_that_atom_alone_eV_per_Å2": {"P": [16.8, 16.8, 16.8], "B in the pure crystal": [16.6, 16.6, 16.6]}}}, "agreement": "At 300 K, 1e20 of these defects per cm³ lower the mean conductivity by 81% in r²SCAN, 82% in HSE06 and 79% in PBEsol. So the methods agree closely on the added resistivity, whose largest value is 1.10 times the smallest. Beside that of the B that it replaces, the guest's mean stiffness is 5% higher in r²SCAN, 5% higher in HSE06 and 1% higher in PBEsol. In every method the change of the bonds alone scatters more than that of mass. None of them has a resonance in the range that was searched.", "structure": {"host": {"cell_in_Å": {"r²SCAN": {"a": 4.787}, "HSE06": {"a": 4.768}, "PBEsol": {"a": 4.778}}, "sites_in_r²SCAN": [["B", "4a", 0.0, 0.0, 0.0], ["As", "4c", 0.25, 0.25, 0.25]], "starting_structure": "a measured one from the Crystallography Open Database"}, "the_guest's_place_in_r²SCAN_as_fractions_of_the_cell": [0.999, 0.999, 0.001], "nearby_atoms_in_r²SCAN_in_Å_from_the_guest_with_x_along_a_and_y_in_the_plane_of_a_and_b": [["P", 0.0, 0.0, 0.0], ["As", 1.33, 1.33, 1.32], ["As", -1.32, -1.32, 1.32], ["As", -1.32, 1.33, -1.33], ["As", 1.33, -1.32, -1.33], ["B", -2.42, -2.42, -0.02], ["B", -2.42, -0.02, -2.43], ["B", 2.43, -0.02, 2.42], ["B", 0.02, -2.42, 2.42], ["B", 2.43, -2.42, 0.02], ["B", -0.02, -2.42, -2.43], ["B", -2.42, 2.43, 0.02], ["B", -2.42, 0.02, 2.42], ["B", -0.02, 2.43, 2.42], ["B", 2.43, 2.43, -0.03], ["B", 0.03, 2.43, -2.43], ["B", 2.43, 0.03, -2.43]]}, "notes": {"on all the methods": ["These values are for this defect alone, spread at random, with no clusters or precipitates. The higher concentrations may be far more than the crystal can dissolve.", "A charged defect comes with free carriers or with other defects that balance its charge, and their own scattering is left out, as is any heat that carriers conduct. For a shallow dopant, the free carriers can scatter more than the dopant does.", "Spin–orbit coupling is left out.", "In r²SCAN, the added resistivity at 1e20 per cm³ changes by 2.5% without the finest mesh of wavevectors, by relaxation times, and by 1.5% if the second neighbours' own force constants come from the strain alone.", "In the small supercell, one k-point leaves a force of up to 0.15 eV/Å in r²SCAN on the structure that was relaxed with several. So the defect feels its periodic images strongly there, and the other methods' differences from r²SCAN are less sure.", "The pure crystal's own force constants and scattering rates were calculated once beforehand, in 80 core-hours, which the runs below leave out.", "VASP prints its BRMIX warning once in a charged cell's first, rough run, since that starts from neutral atoms' density. That one is harmless."]}, "run_times": ["r²SCAN relaxation in VASP, 2 runs (64 to 216 atoms): 160 to 448 s each on 32 vCPUs (Intel Xeon).", "r²SCAN relaxation in VASP (64 atoms): 55 s on 16 vCPUs (AMD EPYC).", "r²SCAN force constants in VASP (64 atoms): 455 s on 16 vCPUs (AMD EPYC).", "the change in the force constants, and the supercell's stability, 4 runs: 1 to 3 s each on 4 vCPUs (AMD EPYC, Intel Xeon).", "r²SCAN force constants in VASP (216 atoms): 1,202 s on 32 vCPUs (Intel Xeon).", "the T-matrix, and the Boltzmann equation in phono3py, 3 runs: 271 to 636 s each on 16 vCPUs (AMD EPYC, Intel Xeon).", "the scattering's phase shifts, for any resonances, 3 runs: 84 to 101 s each on 16 vCPUs (AMD EPYC).", "HSE06 relaxation in VASP (64 atoms): 181 s on 16 vCPUs (Intel Xeon).", "HSE06 force constants in VASP (64 atoms): 1,060 s on 16 vCPUs (Intel Xeon).", "PBEsol relaxation in VASP (64 atoms): 46 s on 16 vCPUs (AMD EPYC).", "PBEsol force constants in VASP (64 atoms): 129 s on 16 vCPUs (AMD EPYC)."]}